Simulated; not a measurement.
{"formula": "Zr2TiZnN", "space_group": "P4/mmm", "property": "optical response and colour of a metal", "method": {"name": "r²SCAN", "program": "dft", "known_error": "In our tests on 21 metals, its reflectance near 633 nm missed the measured one by 4 percentage points in the median, but by 19 to 28 in copper, TiN and AuAl₂, and in an earlier test by 38 in VN."}, "notes": ["The spectrum is that of independent particles, without local fields or spin–orbit coupling. The free electrons' damping isn't calculated, but taken as 0.1 eV. The transitions between bands are smeared by 0.1 eV, and their lifetimes, which would smooth peaks and dips, are left out.", "A reflectance is a flat surface's at normal incidence, and the colour is that of its mirror reflection in daylight. They and ε are means over polarisations. The film is free-standing and has that mean ε, and the sunlight is AM1.5G. The sphere is far smaller than the wavelength, and a value for a range is a mean over photon energy.", "These are the figures of the magnetic order that is given, and can change much with that order. The plasma energy and colour can be far off if the moments are false.", "The lowest plasmon is taken as the first energy at which ε₁ rises through zero with an ε₂ under 2, or under 5 if that zero is sharp. The strongest peak of energy loss can lie far higher. Over 8 eV ε₁ often grazes zero, so the plasmon can be many eV wide, and another zero could have counted. Its energy hasn't been tested against measurement.", "The remaining notes are on the crystal's structure and ground state.", "r²SCAN can give a metal moments that are too large, or that the real one lacks, and can choose the wrong order."], "caution": "The crystal's structure or ground state is in some doubt; see the notes after the results.", "structure": {"cell": {"a": 4.491, "c": 4.023}, "sites": [["Zr", "2e", 0, 0.5, 0.5], ["Ti", "1a", 0, 0, 0], ["Zn", "1c", 0.5, 0.5, 0], ["N", "1b", 0, 0, 0.5]], "relaxed_in": "r²SCAN", "starting_structure": "a calculated one from the Alexandria database"}, "values": {"unscreened_plasma_energy_of_free_electrons_eV": 3.06, "polarisation_of_plasmon_and_onset": "none, as they are those of the mean ε", "lowest_plasmon_eV": 16.04, "interband_onset_eV": null, "reflectance_percent": {"450 nm": 54, "550 nm": 49, "633 nm": 52, "650 nm": 52}, "permittivity_at_633_nm": {"ε1": 5.1, "ε2": 21}, "interband_ε2": {"0.5 eV": 27, "0.75 eV": 29, "1 eV": 26, "1.25 eV": 21, "1.5 eV": 21, "2 eV": 21, "3 eV": 16, "5 eV": 6.4}, "colour_CIELAB": {"L*": 76, "a*": 2, "b*": -3, "C*": 4}, "sunlight_absorbed_by_an_opaque_piece_percent": 48, "daylight_through_a_10_nm_film_percent": 22, "width_of_hyperbolic_range_eV": 0.0, "absorption_of_a_small_sphere_in_water_um2_per_um3": {"400 to 700 nm": 13, "700 to 1350 nm": 4.8}, "mean_interband_ε2_from_800_to_2500_nm": 25}, "ground_state": {"method": "r²SCAN", "program": "dft", "energy_above_hull_meV_per_atom": 59, "magnetic_order": "ferromagnetic", "kind_of_order_is_decided_in_this_method": false}, "notes_on_the_results": {"notes": ["The mean ε₁ first rises through zero at 0.55 eV, but with an ε₂ of 31 that is too damped to count as a plasmon. The lowest zero that is sharp, or has little loss, is the plasmon at 16.04 eV.", "Up to 8 eV, the mean ε₂ of the transitions between bands has a local peak of 8.3 at 6.3 eV. It is already over 1 at 0.3 eV, the lowest energy that is looked at, so no onset is given. A clear window, in which it stays under 1 just above the plasmon, is looked for only where the plasmon lies under 5 eV.", "The absorption of a small sphere of it in water has no strong, clear peak between 0.5 and 5 eV, but rises to 56 μm² per μm³ by 5 eV. The sphere's plasmon needs ε₁ near −3.5 and a small ε₂.", "From 3.48 eV to 3.84 eV, ε₁ is negative for one polarisation and positive for another, and that is the widest of several such stretches. But to count as hyperbolic it has to be larger in size than ε₂ in both, and no such range is 0.05 eV wide. Within that stretch it comes nearest at 3.60 eV, where ε is −1.7 + 11i across c and 0.90 + 10i along c.", "The remaining notes are on the crystal's structure and ground state.", "The magnetic order is undecided, since the lowest states are too close to rank with confidence."]}, "run_times": {"this_property": ["r²SCAN single point with independent-particle optics (5 atoms, 1,024 k-points, 68 bands, k·p interpolation between the k-points, spin-polarised): 70 s on 4 vCPUs (AMD EPYC)."]}}